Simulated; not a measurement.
{"film": "amorphous In–Ga–Zn oxide (In:Ga:Zn = 3:2:1)", "defect": "an oxygen vacancy", "method": "Plane-wave PAW DFT in VASP 6.6.1, with the potentials In_d, Ga_d_GW, Zn, O and H, at 450 eV, in a periodic amorphous cell of about 72 metal atoms, made self-consistent at the one k-point (¼, ¼, ¼). Each run begins with a rough one in PBEsol, which in a charged cell gives a BRMIX warning, as it starts from neutral atoms. Every run is a single point at a structure that r²SCAN relaxed in our DFT code, in a cell that a learned potential had quenched. A defect's structure is a minimum from a search about one site. It needn't be the lowest there, nor its charge the stable one. The cell has one defect for about 100 O, and a uniform background cancels any charge. Its O are matched to the perfect film's by the least movement, which also names any vacant site, and a distance from the defect is from the nearest of that site and its H. r²SCAN and LAK are meta-GGAs, and HSE06 is a screened hybrid. A quadrupole coupling, as NMR sees it, is C_Q = eQV_zz/h, where V_zz is the largest principal value in size of the electric field gradient at the nucleus, with the atoms at rest and no spin. η is that tensor's asymmetry, from 0 to 1, and near 1 the sign of C_Q means little. Q is 2.85783 for ²H, −25.58 for ¹⁷O, 772 for ¹¹⁵In, 107 for ⁷¹Ga and 122 for ⁶⁷Zn, in mb (Pyykkö, Mol. Phys. 116, 1328, 2018), the last good to 8%. The cores are frozen, so their polarisation is left out. The atoms described are any H, any hydroxyl's O, the nearest metal to any H on metal and, where electrons are trapped, the nearby metal or pair of metals whose spheres gain most s electrons in r²SCAN. Beside an H, those must also match the metals that hold the electrons in our DFT code. If that leaves no O or no metal, the most changed one is added, which is that within 4 Å whose 1s level the defect moves most, up or down. In, Ga and Zn count as bonded to O within 2.65, 2.35 and 2.5 Å, and to H within 2.45, 2.2 and 2.25, and H to O within 1.3.", "film's_making": "The film is modelled by 8 cubic, periodic and stoichiometric cells of 174 atoms, with no surface and no hydrogen of their own. A learned potential cooled each from a melt, at 10 K/ps from 1,900 to 700 K, at no pressure. r²SCAN relaxed the cells to zero pressure, though a cube keeps a shear stress of about 1 GPa, and aged them: it put a vacancy (neutral, and +2) or a proton at each O, or a hydride beside each metal atom, relaxed, undid that and relaxed again, and kept any form that was over 0.04 eV lower with no O–O or metal–metal bond. A wider search can still find lower ones. A sputtered or ALD film isn't made so, and its structure may differ.", "known_errors": "Against PySCF's r²SCAN with all electrons in 11 small molecules, the gradients at In, Ga and Zn were on average 10 to 12% too small with the usual potentials, and 2 to 4% with semicore ones, which free the next s and p shells. With either they were about 4% too small at O, and 3% too large at H. In four cells of amorphous InGaZnO₄, semicore potentials raised In's by 10%, Ga's by 9% and Zn's by 4%. No value here is corrected for that. In five defects' cells with the usual potentials, a cutoff of 600 eV or four k-points moved an element's in r²SCAN by under 1% on average. No larger cell was tried, and no second code has repeated a film.", "lab_check": "Against seven measured couplings of Zn, Ga and O in crystalline oxides and hydroxides, r²SCAN's median miss was 20%, which misses our bar of 15%, LAK's 20% and HSE06's 18%. r²SCAN's were 20 to 26% too small at three Ga, 43% at the one Zn, and up to 17% too large at three O. With semicore potentials, which we tried afterwards, its median miss was 18%. We found none at In or H, or in a film.", "series": "Quadrupole couplings: oxygen vacancies in amorphous In–Ga–Zn oxide (In:Ga:Zn = 3:2:1)", "cell": {"name": "cell 7, site 80", "atoms_with_no_defect": "In36 Ga24 Zn12 O102", "side_Å": 13.07, "film's_density_g/cm³": 6.15}, "charge": "+2", "metals_about_the_vacant_site_in_the_perfect_film": "InGa2", "atoms_within_4_Å_of_the_defect_or_described_below,_by_their_numbers_in_this_cell,_xyz_in_Å": "the vacant site: 0.00 0.00 0.00; O 120: 0.26 1.32 -0.74; Ga 46: 1.57 0.08 -0.99; Ga 39: -0.43 -1.97 0.48; In 4: -0.04 1.53 1.42; O 161: 0.17 -1.04 1.95; O 150: 1.24 -1.78 -0.46; O 162: -2.02 -1.19 -0.22; O 127: -1.81 0.59 2.34; O 136: -2.38 2.11 -0.25; O 84: 1.55 -0.62 -2.76; In 23: -3.19 0.45 0.68; O 90: -1.26 0.24 -3.21; Ga 54: 0.64 3.25 -1.10; O 85: 3.18 0.91 -1.14; O 153: 3.25 -0.20 1.32; In 15: -1.95 1.92 -2.25; O 98: 1.03 3.38 0.65; Zn 64: -1.43 -1.21 3.17; Ga 50: 1.72 -2.45 -2.24; O 140: -1.03 -3.61 0.90; O 132: 1.03 1.92 3.22", "about_this_form": ["The film doesn't go back once this defect is undone, so its changes include a lasting rearrangement."], "nuclei": [{"nucleus": "¹⁷O of atom 150", "is": "the most changed O within 4 Å", "neighbours_(and_how_many_O_each_metal_has)": "Ga at 1.92 Å (4 O), Ga at 1.96 Å (4 O), Ga at 1.97 Å (4 O), In at 2.45 Å (6 O)", "from_the_defect_Å": 2.22, "in_the_perfect_film": "Ga at 1.85 Å (4 O), Ga at 1.93 Å (5 O), In at 2.17 Å (6 O)", "moved_from_there_Å": 0.66, "in_the_perfect_film_in_r²SCAN": {"C_Q_MHz": 5.37, "η": 0.2}, "C_Q_MHz": {"r²SCAN": 2.97, "LAK": 2.85, "HSE06": 3.03}, "η": {"r²SCAN": 0.16, "LAK": 0.21, "HSE06": 0.15}}, {"nucleus": "⁷¹Ga of atom 46", "is": "the most changed metal within 4 Å", "neighbours": "O at 1.82, 1.83, 1.90 and 1.97 Å; nearest metal Ga at 2.82 Å", "from_the_defect_Å": 1.86, "in_the_perfect_film": "O at 1.79, 1.83, 1.89 and 1.90 Å; nearest metal Ga at 2.93 Å", "moved_from_there_Å": 0.65, "in_the_perfect_film_in_r²SCAN": {"C_Q_MHz": -25.9, "η": 0.7}, "C_Q_MHz": {"r²SCAN": 24.3, "LAK": 24.5, "HSE06": 25.3}, "η": {"r²SCAN": 0.33, "LAK": 0.33, "HSE06": 0.34}}], "other_atoms_within_4_Å": {"columns": "the atom (and its neighbours), its distance from the defect in Å, C_Q in MHz in the perfect film in r²SCAN, the same here in r²SCAN, LAK and HSE06, and η here in r²SCAN", "rows": ["O 120 (InGa2, was In2Ga2) 1.54 3.29 4.80 4.58 4.96 0.78", "Ga 39 (4 O, was 5 O) 2.07 11.8 -17.5 -17.5 -18.3 0.41", "In 4 (6 O) 2.09 -324 208 205 222 0.50", "O 161 (InGaZn2) 2.22 -1.63 3.55 3.47 3.60 0.64", "O 162 (InGa2, was In2Ga2) 2.35 -2.23 4.80 4.51 5.00 0.61", "O 127 (In3Zn) 3.02 2.70 3.42 3.31 3.58 0.23", "O 136 (In3) 3.19 5.64 4.82 4.48 5.10 0.29", "O 84 (In2Ga2) 3.22 3.10 2.94 2.79 2.99 0.30", "In 23 (6 O) 3.29 229 -234 -232 -246 0.24", "O 90 (In3, was In2Ga) 3.46 -3.79 5.84 5.46 6.08 0.73", "Ga 54 (4 O) 3.49 -20.8 -29.5 -29.6 -30.9 0.52", "O 85 (InGaZn) 3.50 4.45 4.32 4.10 4.52 0.48", "O 153 (InGaZn) 3.51 4.02 3.38 3.10 3.62 0.64", "In 15 (4 O, was 6 O) 3.55 -199 -346 -342 -369 0.99", "O 98 (In2Ga) 3.59 5.93 4.06 -3.85 4.17 1.00", "Zn 64 (4 O) 3.69 30.9 28.3 28.9 28.6 0.51", "Ga 50 (4 O) 3.73 22.7 -33.4 -33.6 -35.1 0.29", "O 140 (In2Ga) 3.86 5.16 5.55 5.17 5.79 0.98", "O 132 (In3Ga, was In2Ga) 3.89 -4.94 4.28 3.99 4.51 0.85"]}, "run_times": ["r²SCAN ground state, with core levels and field gradients, in VASP, 2 runs (173 to 174 atoms): 653 to 1,096 s each on 16 vCPUs (AMD EPYC, Intel Xeon).", "LAK ground state, with core levels and field gradients, in VASP (173 atoms): 958 s on 16 vCPUs (AMD EPYC).", "HSE06 ground state, with core levels and field gradients, in VASP (173 atoms): 2,868 s on 16 vCPUs (Intel Xeon)."]}